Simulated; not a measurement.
{"property": "core-level binding energies and their shifts (XPS)", "surface": "bare NiSi(010), in the setting Pnma, whose b is the shortest axis", "species": "AlMe2(OiPr) (isopropoxodimethylaluminium), adsorbed whole. Its Al is bonded to 2 Ni of the surface; its O is bonded to 1 Si of the surface; 1 of its C is bonded to 1 Ni of the surface.", "structure_from": "r²SCAN+rVV10 in our DFT code relaxed it, after a search with a learned potential. It's the lowest structure found in which the adsorbate stays whole, but the search also met a lower product of a reaction. In that functional it lies at -2.73 eV from the clean slab and the free adsorbate.", "series": ["Core levels after adsorption of compounds of Al on bare NiSi(010), in the setting Pnma, whose b is the shortest axis, changing the ligands", "Core levels after adsorption of AlMe2(OiPr) on bare silicides and aluminides, changing the compound"], "slab": "The slab was cut from the bulk crystal, with 5 atomic layers. The lowest 2 are held at the bulk's places. Its pattern was then repeated in a wider cell. Here its cell has 80 Ni, 80 Si, Al, 5 C, 13 H and O in all, on 2.26 nm², which makes 0.44 of the added species per nm². This five-layer slab takes a (1×2) distortion of up to 0.5 Å, which is calculated and not a measured one, and an adsorbate can change it. The clean face is metastable, as a rearranged form of a slab of 80 atoms lies about 0.1 eV lower in r²SCAN+rVV10.", "definition": "A binding energy is the energy that takes one electron out of that atom's core shell, with the other electrons relaxed and the nuclei held, as in the main line of an X-ray photoelectron spectrum (XPS). It counts from the Fermi level. For a shift from a gas, the clean face's work function is added. A shift is this line less the other, so that a positive one is a higher binding energy. Its initial-state part is the change in the depth of the shell's Kohn–Sham level without a hole, and its final-state part is the rest, which is negative where the hole is better screened. Satellites, multiplets and vibrations are left out.", "method": "Plane-wave PAW DFT in VASP 6.6.1, in r²SCAN, RPBE and PBEsol, all on that one structure, with a cutoff of 450 eV, real-space projectors, Gaussian smearing of 0.15 eV, a shifted 2×2 mesh, and the Coulomb kernel cut off across the vacuum. The PAW files are Ni, Si_GW, Al_GW, C, H and O. Each energy is the difference of two self-consistent total energies, with and without the hole (ΔSCF). The hole is spherical and has no spin, and the rest of the core is frozen. The runs have no spin. The electron goes to the Fermi level. Our own classical correction, for a charge and its mirror image with the calculated dipole, takes out the repulsion of the hole's periodic images. Charges are Bader's, from critic2, and count the hole's own. They're only a rough guide to a shift, since a hole makes its atom's basin swell, and the border between two atoms of one element moves easily. So a species' gain of Bader electrons overstates what the hole draws from the slab, most of all where its atom is bonded to the surface. A bond here is a distance within about 0.4 Å of the sum of two covalent radii.", "scale": "The calculation gives only differences, so each functional is made to match one measured line of each element, which no shift depends on: Al 2p3/2 at 72.7 eV from the Fermi level in aluminium (as given by Preobrajenski et al., 2021); O 1s at 539.9 eV in H2O gas (as given by Ozaki et al., 2016); C 1s at 290.84 eV in CH4 gas (as given by Wang and Chong, 2025); Ni 2p3/2 at 852.8 eV from the Fermi level in NiAl (as given by Hsu et al., 1988); Si 2p3/2 at 107.1 eV in SiH4 gas (our estimate from the 107.3 eV that Ozaki et al., 2016 give for Si 2p, which we take for the doublet's centre).", "known_errors": "Our lab check was on faces of metals, clean and with atoms or small molecules. r²SCAN missed 19 measured shifts of the substrate's own top atoms by 0.07 eV on average, or 20% of their mean size (RPBE by 0.06 eV and PBEsol by 0.06 eV), and by 0.1 at most, and had the right sign in 15 of the 15 of 0.2 eV or more. It missed 34 binding energies by 0.20 eV on average, or 0.05% (RPBE by 0.26 eV and PBEsol by 0.27 eV), and by 0.7 at most. In a change of those from one species or surface to another it missed by 0.29 eV, or 23% of the changes' mean size. That met our own marks. It had no case like this one, with such a species on this sort of substrate, so these values' errors may be larger. The scale of Al and Ni is set in a metallic crystal, and carries over to other materials less well. On such scales r²SCAN's binding energies of gases were off from measurements by -0.1 to +0.1 eV for Sn, -1.2 to -0.3 eV for Ti, -1.1 to -0.3 eV for Cr, +0.3 to +0.4 eV for Fe and +0.2 to +0.9 eV for Co (at most 0.3%), and no other element was tested. A distance between such a line and another element's has that error too, and shifts between like compounds should be surer. On the molecules by which we chose the PAW files, r²SCAN's shifts differed on average from those of all-electron PySCF, whose whole core relaxes, by 0.15 eV for Al (6%; 6 molecules; 0.09 eV in the final-state part alone), 0.03 eV for O (2%; 8 molecules; 0.05 eV in the final-state part alone), 0.05 eV for C (1%; 10 molecules; 0.03 eV in the final-state part alone), 0.08 eV for Ni (8%; 3 molecules; 0.23 eV in the final-state part alone) and 0.18 eV for Si (7%; 6 molecules; 0.11 eV in the final-state part alone). In tests on Al, Cu or Ru, a line moved by 0.02 eV on average and 0.07 at most with the holes twice as far apart, at the same coverage (6 holes, in PBEsol); by 0.01 eV on average and 0.02 at most with a finer k-mesh (6 holes, in PBEsol); by 0.04 eV on average and 0.14 at most with a cutoff of 600 eV and exact projectors (6 holes, in r²SCAN). At the top of a tall species the holes' distance moved one by 0.11 eV. No thicker slab of a metal was tested. No shift of a surface species from a free molecule was checked against measurements, and such a one also has the error of the face's vacuum level. The lines are for this coverage, and include the field of the species in the other cells. In three PBEsol tests outside metals, a quarter of the coverage moved a line by 0.14 to 0.37 eV, or 14 to 27% of the species' change to the vacuum level. A line also depends on its structure: bonds 0.02 Å shorter moved one molecule's Hf 4f by 0.22 eV.", "substrate": {"about": "Its own lines are of a hole in a supercell of 96 atoms of the bulk crystal, at the slab's calculated lattice. The scales' crystals have lattices of their own, so even a pure metal's line can differ a little from the one that sets its scale.", "binding_energy_eV": {"Ni 2p3/2": {"r²SCAN": 853.74, "RPBE": 853.68, "PBEsol": 853.66}, "Si 2p3/2": {"r²SCAN": 99.57, "RPBE": 99.68, "PBEsol": 99.77}}, "clean_face's_work_function_eV": {"r²SCAN": 4.72, "RPBE": 4.54, "PBEsol": 4.73}, "work_function_with_the_species_in_r²SCAN_eV": 4.29}, "lines": [{"line": "Al 2p3/2", "atom": "Al1", "which_is": "Al in AlMe2(OiPr), bonded to O and 2 C, and to 2 Ni of the surface", "atoms_like_it_with_itself": 1, "bond_lengths_ang": {"O": [1.9], "C": [1.95, 2.02], "surface Ni": [2.4, 2.6]}, "height_over_the_clean_face's_outermost_heavy_atom_ang": 2.0, "binding_energy_eV": {"r²SCAN": 73.13, "RPBE": 73.15, "PBEsol": 73.08}, "shifts": [{"from": "free AlMe2(OiPr)'s Al bonded to O and 2 C", "eV": {"r²SCAN": -1.59, "RPBE": -1.66, "PBEsol": -1.56}, "initial-state_part_in_r²SCAN_eV": 1.12, "final-state_part_in_r²SCAN_eV": -2.71}], "in_r²SCAN": {"bader_charge_without_and_with_the_hole_e": [2.24, 1.85], "species'_gain_of_bader_electrons_with_the_hole": 1.04, "correction_for_the_hole's_images_already_included_eV": -0.01}}, {"line": "O 1s", "atom": "O2", "which_is": "O in AlMe2(OiPr), bonded to C and Al, and to Si of the surface", "atoms_like_it_with_itself": 1, "bond_lengths_ang": {"C": [1.48], "Al": [1.9], "surface Si": [1.75]}, "height_over_the_clean_face's_outermost_heavy_atom_ang": 1.7, "binding_energy_eV": {"r²SCAN": 532.59, "RPBE": 532.53, "PBEsol": 532.67}, "shifts": [{"from": "free AlMe2(OiPr)'s O bonded to C and Al", "eV": {"r²SCAN": 0.51, "RPBE": 0.37, "PBEsol": 0.48}, "initial-state_part_in_r²SCAN_eV": 2.9, "final-state_part_in_r²SCAN_eV": -2.39}], "in_r²SCAN": {"bader_charge_without_and_with_the_hole_e": [-1.48, -0.9], "species'_gain_of_bader_electrons_with_the_hole": 0.34, "correction_for_the_hole's_images_already_included_eV": -0.01}}, {"line": "C 1s", "atom": "C3", "which_is": "C in AlMe2(OiPr), bonded to 3 H and Al, and to Ni of the surface", "atoms_like_it_with_itself": 1, "bond_lengths_ang": {"H": [1.09, 1.1, 1.1], "Al": [2.02], "surface Ni": [2.3]}, "height_over_the_clean_face's_outermost_heavy_atom_ang": 2.6, "binding_energy_eV": {"r²SCAN": 283.61, "RPBE": 283.67, "PBEsol": 283.7}, "shifts": [{"from": "free AlMe2(OiPr)'s C bonded to 3 H and Al", "eV": {"r²SCAN": -1.2, "RPBE": -1.31, "PBEsol": -1.2}, "initial-state_part_in_r²SCAN_eV": 1.28, "final-state_part_in_r²SCAN_eV": -2.48}], "in_r²SCAN": {"bader_charge_without_and_with_the_hole_e": [-0.75, -1.39], "species'_gain_of_bader_electrons_with_the_hole": 0.41, "correction_for_the_hole's_images_already_included_eV": -0.02}}, {"line": "C 1s", "atom": "C4", "which_is": "C in AlMe2(OiPr), bonded to H, O and 2 C", "atoms_like_it_with_itself": 1, "bond_lengths_ang": {"H": [1.1], "O": [1.48], "C": [1.51, 1.51]}, "height_over_the_clean_face's_outermost_heavy_atom_ang": 2.5, "binding_energy_eV": {"r²SCAN": 286.71, "RPBE": 286.64, "PBEsol": 286.67}, "shifts": [{"from": "free AlMe2(OiPr)'s C bonded to H, O and 2 C", "eV": {"r²SCAN": -0.47, "RPBE": -0.61, "PBEsol": -0.54}, "initial-state_part_in_r²SCAN_eV": 1.62, "final-state_part_in_r²SCAN_eV": -2.09}], "in_r²SCAN": {"bader_charge_without_and_with_the_hole_e": [0.43, -0.61], "species'_gain_of_bader_electrons_with_the_hole": 0.39, "correction_for_the_hole's_images_already_included_eV": -0.03}}, {"line": "C 1s", "atom": "C5", "which_is": "C in AlMe2(OiPr), bonded to 3 H and Al", "atoms_like_it_with_itself": 1, "bond_lengths_ang": {"H": [1.09, 1.09, 1.1], "Al": [1.95]}, "height_over_the_clean_face's_outermost_heavy_atom_ang": 3.4, "binding_energy_eV": {"r²SCAN": 283.43, "RPBE": 283.52, "PBEsol": 283.52}, "shifts": [{"from": "free AlMe2(OiPr)'s C bonded to 3 H and Al (the one at 289.62 eV in r²SCAN, 1.95 Å from its heavy neighbour)", "eV": {"r²SCAN": -1.47, "RPBE": -1.55, "PBEsol": -1.47}, "initial-state_part_in_r²SCAN_eV": 0.39, "final-state_part_in_r²SCAN_eV": -1.86}], "in_r²SCAN": {"bader_charge_without_and_with_the_hole_e": [-0.73, -1.35], "species'_gain_of_bader_electrons_with_the_hole": 0.33, "correction_for_the_hole's_images_already_included_eV": -0.06}}, {"line": "C 1s", "atom": "C6", "which_is": "C in AlMe2(OiPr), bonded to 3 H and C", "atoms_like_it_with_itself": 2, "bond_lengths_ang": {"H": [1.09, 1.09, 1.09], "C": [1.51]}, "height_over_the_clean_face's_outermost_heavy_atom_ang": 3.1, "binding_energy_eV": {"r²SCAN": 285.05, "RPBE": 285.09, "PBEsol": 285.01}, "shifts": [{"from": "free AlMe2(OiPr)'s C bonded to 3 H and C", "eV": {"r²SCAN": -0.52, "RPBE": -0.63, "PBEsol": -0.58}, "initial-state_part_in_r²SCAN_eV": 1.24, "final-state_part_in_r²SCAN_eV": -1.76}], "in_r²SCAN": {"bader_charge_without_and_with_the_hole_e": [-0.01, -1.11], "species'_gain_of_bader_electrons_with_the_hole": 0.28, "range_of_the_like_atoms'_initial-state_shifts_from_this_one_eV": [0.0, 0.13], "correction_for_the_hole's_images_already_included_eV": -0.05}}, {"line": "Ni 2p3/2", "atom": "Ni7", "which_is": "surface Ni bonded to 4 Si, and to C and Al of the species", "atoms_like_it_with_itself": 1, "bond_lengths_ang": {"Si": [2.3, 2.3, 2.35, 2.4], "species C": [2.3], "species Al": [2.6]}, "height_over_the_clean_face's_outermost_heavy_atom_ang": 0.3, "binding_energy_eV": {"r²SCAN": 852.9, "RPBE": 852.87, "PBEsol": 852.88}, "shifts": [{"from": "the substrate's own line", "eV": {"r²SCAN": -0.84, "RPBE": -0.81, "PBEsol": -0.79}, "initial-state_part_in_r²SCAN_eV": -0.79, "final-state_part_in_r²SCAN_eV": -0.05}], "in_r²SCAN": {"bader_charge_without_and_with_the_hole_e": [-0.32, 0.05], "correction_for_the_hole's_images_already_included_eV": 0.0}}, {"line": "Si 2p3/2", "atom": "Si8", "which_is": "surface Si bonded to 4 Ni and Si, and to O of the species", "atoms_like_it_with_itself": 1, "bond_lengths_ang": {"Ni": [2.26, 2.34, 2.37, 2.38], "Si": [2.5], "species O": [1.75]}, "height_over_the_clean_face's_outermost_heavy_atom_ang": 0.0, "binding_energy_eV": {"r²SCAN": 100.11, "RPBE": 100.16, "PBEsol": 100.25}, "shifts": [{"from": "the substrate's own line", "eV": {"r²SCAN": 0.55, "RPBE": 0.49, "PBEsol": 0.48}, "initial-state_part_in_r²SCAN_eV": 0.34, "final-state_part_in_r²SCAN_eV": 0.21}], "in_r²SCAN": {"bader_charge_without_and_with_the_hole_e": [0.93, 0.23], "correction_for_the_hole's_images_already_included_eV": 0.0}}, {"line": "Ni 2p3/2", "atom": "Ni9", "which_is": "surface Ni bonded to 5 Si, and to Al of the species", "atoms_like_it_with_itself": 1, "bond_lengths_ang": {"Si": [2.26, 2.3, 2.35, 2.38, 2.65], "species Al": [2.4]}, "height_over_the_clean_face's_outermost_heavy_atom_ang": -0.2, "binding_energy_eV": {"r²SCAN": 853.48, "RPBE": 853.42, "PBEsol": 853.4}, "shifts": [{"from": "the substrate's own line", "eV": {"r²SCAN": -0.26, "RPBE": -0.26, "PBEsol": -0.27}, "initial-state_part_in_r²SCAN_eV": -0.34, "final-state_part_in_r²SCAN_eV": 0.08}], "in_r²SCAN": {"bader_charge_without_and_with_the_hole_e": [-0.76, -0.36], "correction_for_the_hole's_images_already_included_eV": 0.0}}], "agreement_of_the_functionals": {"shifts_whose_sign_they_agree_on": 9, "shifts_whose_sign_they_disagree_on": 0, "their_mean_span": "0.09 eV, or 11% of the shifts' mean size"}, "clean_face's_top_atoms'_binding_energies_in_r²SCAN_eV": ["Si bonded to 4 Ni and Si, 0.0 Å deep: 98.99", "Ni bonded to 4 Si, 0.0 Å deep: 852.90", "Si bonded to 5 Ni, 0.0 Å deep: 99.49", "Ni bonded to 5 Si, 0.1 Å deep: 852.82", "Ni bonded to 6 Si, 1.4 Å deep: 853.49", "Si bonded to 6 Ni and Si, 1.7 Å deep: 99.35", "Ni bonded to 6 Si, 2.0 Å deep: 853.55"], "structure": {"about": "In Å, with z along the outward normal. The atoms with lines are numbered, and the rest of the species and the slab's nearest atoms follow.", "cell_ang": [[15.057, 0.0, 0.0], [-1.294, 15.001, 0.0], [0.0, 0.0, 21.0]], "atoms": ["Al1 0.00 0.00 0.00", "O2 1.79 -0.53 -0.36", "C3 -1.08 -1.62 0.55", "C4 2.93 -0.89 0.52", "C5 -0.01 1.40 1.37", "C6 3.50 0.37 1.13", "Ni7 -1.50 -1.29 -1.69", "Si8 1.94 0.05 -2.00", "Ni9 -0.27 0.90 -2.21", "H -1.36 -1.14 1.50", "H -0.45 -2.48 0.77", "H -2.05 -2.02 0.20", "H -1.02 1.83 1.45", "H 0.67 2.22 1.13", "H 0.25 1.02 2.36", "C 2.44 -1.90 1.53", "H 3.27 -2.20 2.16", "H 2.04 -2.78 1.03", "H 1.67 -1.46 2.17", "H 3.66 -1.35 -0.16", "H 3.77 1.09 0.36", "H 2.78 0.83 1.81", "H 4.40 0.12 1.70", "Si 0.65 2.27 -3.76", "Ni 2.03 2.30 -2.07", "Si 0.17 -1.03 -3.40", "Si -2.71 -1.45 -3.64", "Si -1.48 -3.54 -2.19", "Ni 3.81 0.50 -3.33", "Si -2.60 0.74 -2.08", "Ni 2.52 -1.76 -3.42", "Ni -1.57 1.98 -4.04", "Si -1.59 3.18 -2.07", "Ni -3.68 -2.84 -2.17", "Ni 4.49 -3.38 -2.02", "Ni 0.15 0.52 -5.21", "Si 5.71 0.10 -2.01", "Si 2.29 -3.69 -2.01", "Si 2.35 -0.32 -5.22", "Ni 0.44 -3.28 -3.42", "Si 4.81 -1.68 -3.46", "Si 3.71 2.80 -3.47"]}, "run_times": ["the ground state of a slab in VASP, in PBEsol and then RPBE and then r²SCAN (180 atoms): 2,488 s on 32 vCPUs (AMD EPYC).", "a core hole of a slab in VASP, in PBEsol and then RPBE and then r²SCAN, 9 runs (180 atoms): 1,593 to 2,899 s each on 32 vCPUs (AMD EPYC, Intel Xeon)."]}